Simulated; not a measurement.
{"formula": "EuPSe3", "space_group": "P2_1/c", "property": "phonon spectrum", "method": {"name": "harmonic phonons by finite displacements in r²SCAN+rVV10", "program": "The DFT code for the forces and phonopy 4.13 for the interpolation, with our own scripts for the force constants and sums", "known_error": "In our tests of r²SCAN on magnetic insulators, mostly with a U, the highest optical frequency at Γ, without any longitudinal shift, was typically 1% from the measured one and at worst 35% (17 crystals), and the entropy, which lacks the spins' part, up to 22% too low (4)."}, "notes": ["The force constants are from frozen waves at 8 distinct wavevectors, on a superlattice that is at least 13 Å across.", "The LO–TO splitting is from Born charges and ε∞ found by perturbation theory with PBEsol+U, on the crystal as relaxed in PBEsol+U, with a U of 8.8 eV on Eu, so the longitudinal modes and the highest frequency are less sure than the rest.", "The sums over the modes are given whether or not the crystal survives to each temperature, and leave out anharmonicity, thermal expansion and the spins' part.", "An instability between the calculated wavevectors could be missed, as could a weak one to a uniform strain.", "The Debye temperature is that of a Debye spectrum with the same mean frequency, and can lie far from the usual one, which rests on the sound waves.", "The dispersion's lines are in the reciprocal axes of the conventional cell, and run from Γ up to the wave that doubles the primitive cell. A point with * is interpolated, which is least sure for the lowest branches, and can make a real mode imaginary. At ζ = 0 the longitudinal modes have their shift for that direction.", "Wavevectors q are in the reciprocal axes of the conventional cell.", "The remaining notes are on the crystal's structure and ground state.", "r²SCAN can make the volume of a compound of divalent Eu 5% too small.", "r²SCAN puts europium's filled 4f states too high, so the real gap may be much wider than r²SCAN's.", "r²SCAN+rVV10 can choose the wrong magnetic order, or give one to a crystal that really has none."], "caution": "The crystal's structure or ground state is in some doubt; see the notes after the results.", "structure": {"cell": {"a": 6.888, "b": 7.744, "c": 11.709, "beta": 124.41}, "sites": [["Eu", "4e", 0.2101, 0.1127, 0.2509], ["P", "4e", 0.1273, 0.6057, 0.0642], ["Se", "4e", 0.1036, 0.1928, 0.9438], ["Se", "4e", 0.2824, 0.6973, 0.9546], ["Se", "4e", 0.378, 0.0075, 0.7679]], "relaxed_in": "r²SCAN+rVV10", "starting_structure": "a measured one from the Crystallography Open Database"}, "values": {"has_imaginary_modes": false, "highest_frequency_cm-1": 473, "optical_frequencies_at_gamma_cm-1": [51, 53, 56, 57, 59, 60, 65, 65, 75, 78, 80, 84, 84, 86, 86, 90, 94, 96, 99, 100, 100, 104, 106, 112, 115, 119, 120, 121, 123, 126, 128, 132, 136, 137, 139, 142, 147, 151, 154, 159, 160, 174, 176, 212, 215, 292, 294, 438, 442, 445, 448, 454, 460, 460, 466, 468, 473], "frequencies_at_zone_boundary_cm-1": {"q = (1/2, 0, 0)": [30, 39, 39, 43, 44, 53, 57, 60, 61, 62, 68, 69, 75, 77, 81, 82, 87, 90, 91, 92, 94, 98, 102, 104, 106, 109, 111, 113, 123, 123, 123, 127, 129, 132, 137, 138, 139, 140, 143, 148, 153, 155, 155, 157, 173, 175, 211, 213, 290, 296, 442, 444, 446, 451, 454, 460, 461, 461, 471, 473], "q = (0, 0, 1/2)": [33, 33, 36, 36, 49, 49, 60, 60, 62, 62, 66, 66, 76, 76, 85, 85, 87, 87, 93, 93, 98, 98, 101, 101, 104, 104, 116, 116, 117, 117, 123, 123, 131, 131, 133, 133, 138, 138, 145, 145, 154, 154, 158, 158, 175, 175, 214, 214, 294, 294, 440, 440, 447, 447, 457, 457, 466, 466, 471, 471], "q = (1/2, 1/2, 0)": [35, 35, 43, 43, 49, 49, 56, 56, 62, 62, 64, 64, 79, 79, 82, 82, 85, 85, 96, 96, 99, 99, 101, 101, 108, 108, 114, 114, 121, 121, 124, 124, 132, 132, 135, 135, 141, 141, 146, 146, 152, 152, 156, 156, 173, 173, 212, 212, 294, 294, 444, 444, 449, 449, 457, 457, 464, 464, 472, 472], "q = (0, 1/2, 0)": [36, 36, 43, 43, 56, 56, 58, 58, 62, 62, 63, 63, 77, 77, 80, 80, 82, 82, 96, 96, 100, 100, 100, 100, 106, 106, 112, 112, 120, 120, 126, 126, 128, 128, 134, 134, 137, 137, 146, 146, 152, 152, 158, 158, 174, 174, 214, 214, 294, 294, 439, 439, 448, 448, 461, 461, 464, 464, 471, 471], "q = (1/2, 0, 1/2)": [36, 36, 43, 43, 49, 49, 53, 53, 63, 63, 70, 70, 77, 77, 80, 80, 87, 87, 91, 91, 99, 99, 103, 103, 108, 108, 114, 114, 122, 122, 124, 124, 129, 129, 136, 136, 142, 142, 145, 145, 155, 155, 156, 156, 174, 174, 212, 212, 293, 293, 446, 446, 450, 450, 452, 452, 463, 463, 472, 472], "q = (0, 1/2, 1/2)": [37, 37, 44, 44, 45, 45, 55, 55, 64, 64, 74, 74, 76, 76, 82, 82, 83, 83, 94, 94, 99, 99, 100, 100, 102, 102, 113, 113, 120, 120, 127, 127, 128, 128, 136, 136, 137, 137, 147, 147, 152, 152, 158, 158, 174, 174, 214, 214, 294, 294, 440, 440, 446, 446, 462, 462, 464, 464, 472, 472], "q = (1/2, 1/2, 1/2)": [38, 38, 42, 42, 50, 50, 54, 54, 62, 62, 67, 67, 72, 72, 83, 83, 88, 88, 93, 93, 96, 96, 105, 105, 109, 109, 114, 114, 121, 121, 126, 126, 128, 128, 138, 138, 140, 140, 146, 146, 152, 152, 157, 157, 173, 173, 212, 212, 293, 293, 446, 446, 449, 449, 457, 457, 463, 463, 472, 472]}, "dispersion_cm-1": {"(ζ, 0, 0)": {"ζ = 0": [0, 0, 0, 51, 53, 57, 58, 59, 60, 65, 65, 75, 78, 80, 84, 84, 86, 87, 94, 96, 96, 99, 100, 104, 104, 106, 112, 115, 119, 121, 121, 123, 126, 128, 132, 136, 137, 142, 143, 148, 151, 153, 159, 160, 175, 176, 212, 215, 294, 294, 442, 442, 445, 449, 454, 461, 463, 466, 468, 473], "ζ = 1/4*": [20, 25, 43, 43, 45, 55, 56, 57, 63, 66, 69, 71, 72, 80, 80, 83, 86, 91, 91, 92, 96, 98, 102, 104, 105, 110, 112, 114, 119, 121, 124, 126, 129, 130, 134, 135, 138, 142, 142, 147, 153, 154, 157, 158, 174, 175, 212, 214, 292, 295, 442, 444, 446, 449, 454, 460, 463, 464, 470, 472], "ζ = 1/2": [30, 39, 39, 43, 44, 53, 57, 60, 61, 62, 68, 69, 75, 77, 81, 82, 87, 90, 91, 92, 94, 98, 102, 104, 106, 109, 111, 113, 123, 123, 123, 127, 129, 132, 137, 138, 139, 140, 143, 148, 153, 155, 155, 157, 173, 175, 211, 213, 290, 296, 442, 444, 446, 451, 454, 460, 461, 461, 471, 473]}, "(0, ζ, 0)": {"ζ = 0": [0, 0, 0, 51, 53, 56, 57, 59, 60, 65, 65, 75, 78, 80, 84, 84, 86, 88, 90, 94, 96, 99, 101, 104, 105, 106, 114, 115, 120, 120, 121, 123, 126, 128, 133, 136, 137, 139, 142, 147, 151, 153, 159, 160, 174, 180, 212, 215, 292, 298, 438, 443, 445, 449, 459, 460, 461, 466, 468, 473], "ζ = 1/4*": [19, 24, 31, 51, 52, 53, 56, 57, 63, 64, 65, 73, 75, 76, 83, 83, 86, 87, 90, 91, 99, 99, 101, 104, 105, 106, 114, 115, 120, 120, 122, 125, 127, 128, 133, 136, 137, 138, 143, 147, 153, 153, 158, 159, 174, 178, 213, 215, 292, 297, 438, 441, 447, 448, 460, 460, 462, 466, 470, 472], "ζ = 1/2": [36, 36, 43, 43, 56, 56, 58, 58, 62, 62, 63, 63, 77, 77, 80, 80, 82, 82, 96, 96, 100, 100, 100, 100, 106, 106, 112, 112, 120, 120, 126, 126, 128, 128, 134, 134, 137, 137, 146, 146, 152, 152, 158, 158, 174, 174, 214, 214, 294, 294, 439, 439, 448, 448, 461, 461, 464, 464, 471, 471]}, "(0, 0, ζ)": {"ζ = 0": [0, 0, 0, 51, 53, 57, 57, 59, 60, 65, 65, 75, 78, 80, 84, 84, 86, 86, 94, 96, 97, 99, 100, 104, 104, 106, 112, 116, 119, 121, 123, 123, 126, 128, 132, 136, 137, 140, 142, 149, 151, 153, 159, 160, 174, 176, 212, 215, 294, 294, 438, 442, 445, 449, 454, 461, 466, 466, 468, 473], "ζ = 1/4*": [18, 19, 27, 45, 48, 58, 58, 59, 62, 64, 66, 74, 74, 80, 81, 85, 86, 87, 93, 96, 97, 99, 101, 102, 103, 106, 115, 116, 118, 119, 123, 123, 128, 129, 133, 135, 137, 140, 143, 147, 153, 154, 158, 159, 175, 176, 213, 215, 294, 294, 439, 442, 446, 448, 455, 460, 465, 466, 470, 472], "ζ = 1/2": [33, 33, 36, 36, 49, 49, 60, 60, 62, 62, 66, 66, 76, 76, 85, 85, 87, 87, 93, 93, 98, 98, 101, 101, 104, 104, 116, 116, 117, 117, 123, 123, 131, 131, 133, 133, 138, 138, 145, 145, 154, 154, 158, 158, 175, 175, 214, 214, 294, 294, 440, 440, 447, 447, 457, 457, 466, 466, 471, 471]}}, "density_of_states": {"bin_width_cm-1": 25, "percent_of_modes": [1, 8, 13, 16, 15, 15, 9, 1, 3, 0, 0, 3, 0, 0, 0, 0, 0, 6, 10]}, "mean_frequency_cm-1": 171, "mean_frequency_by_element_cm-1": {"Eu": 77, "P": 377, "Se": 134}, "debye_temperature_of_the_mean_frequency_K": 329, "widest_gap_cm-1": 140, "branch_groups": [{"branches": 44, "range_cm-1": [0, 160], "kinetic_energy_percent": {"Se": 69, "Eu": 27}}, {"branches": 2, "range_cm-1": [173, 180], "kinetic_energy_percent": {"Se": 77, "P": 21}}, {"branches": 2, "range_cm-1": [211, 215], "kinetic_energy_percent": {"Se": 97}}, {"branches": 2, "range_cm-1": [290, 298], "kinetic_energy_percent": {"P": 59, "Se": 40}}, {"branches": 10, "range_cm-1": [438, 473], "kinetic_energy_percent": {"P": 86, "Se": 14}}], "zero_point_energy_meV_per_atom": 31.8, "vibrational_free_energy_meV_per_atom": {"50 K": 31, "100 K": 25, "200 K": 2, "298 K": -33, "600 K": -179, "1000 K": -433}, "vibrational_entropy_J_per_K_mol_atoms": {"50 K": 6.2, "100 K": 15.6, "200 K": 28.8, "298 K": 37.7, "600 K": 54.3, "1000 K": 66.9}, "isochoric_heat_capacity_J_per_K_mol_atoms": {"50 K": 10.1, "100 K": 16.7, "200 K": 21.3, "298 K": 23.0, "600 K": 24.4, "1000 K": 24.7}, "isochoric_specific_heat_at_298_K_J_per_g_K": 0.274, "mean_on_site_force_constant_N_per_m": {"Eu": 63, "P": 294, "Se": 114}, "rms_displacement_along_one_axis_at_298_K_Å": {"Eu": 0.119, "P": 0.099, "Se": 0.115}, "rms_displacement_along_one_axis_at_0_K_Å": {"Eu": 0.041, "P": 0.047, "Se": 0.046}, "rms_displacement_by_axis_at_298_K_Å": {"Eu": {"a": 0.129, "b": 0.114, "c": 0.115}, "P": {"a": 0.102, "b": 0.099, "c": 0.099}, "Se": {"a": 0.118, "b": 0.118, "c": 0.111}}}, "ground_state": {"method": "r²SCAN+rVV10", "program": "dft", "energy_above_hull_meV_per_atom": 0, "magnetic_order": "ferromagnetic", "kind_of_order_is_decided_in_this_method": false}, "notes_on_the_results": {"notes": ["The optical frequencies at Γ are without the shift of the longitudinal modes, which takes none above the highest.", "The zone's boundary is listed only where a wave doubles the cell. The softest mode there has 53% of its kinetic energy on Eu and 42% on Se. Eu moves furthest.", "The forces are those of its calculated ferromagnetic order at 0 K.", "The remaining notes are on the crystal's structure and ground state.", "The magnetic order is undecided, since the lowest states are too close to rank with confidence."]}, "run_times": {"this_property": ["r²SCAN+rVV10 single point, 139 runs (spin-polarised): from 1.8 min (20 atoms, 128 k-points) to 11 min (40 atoms, 64 k-points) on 16 vCPUs (Intel Xeon), summing to 14 h.", "PBEsol+U single point (20 atoms, 24 k-points, spin-polarised): 35 s on 4 vCPUs (Intel Xeon).", "PBEsol+U single point (20 atoms, 72 k-points, spin-polarised): 29 s on 16 vCPUs (Intel Xeon).", "PBEsol+U relaxation (20 atoms, 24 k-points, spin-polarised, 6 steps): 36 s on 16 vCPUs (Intel Xeon).", "PBEsol+U single point with band energies, 3 runs (20 atoms, 72 k-points, spin-polarised): from 52 s (bands at 17 k-points) to 2.3 min (bands at 72 k-points) on 16 vCPUs (Intel Xeon), summing to 4.4 min.", "PBEsol+U DFPT permittivity and Born charges with their ground state (20 atoms, 36 k-points, further k-points of its own for the field's response, spin-polarised): 3.5 min on 16 vCPUs (Intel Xeon).", "phonopy, phonon spectrum and thermal properties from given force constants (20 atoms): 4 s on 4 vCPUs (AMD EPYC).", "phonopy, phonon density of states from given force constants (20 atoms): 3 s on 4 vCPUs (AMD EPYC).", "phonopy, phonon dispersion from given force constants (20 atoms): 2 s on 4 vCPUs (AMD EPYC).", "Together these used 220 vCPU-hours."]}}